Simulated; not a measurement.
{"defect": "a vacancy of O", "passivant": "NH", "place": "1.5 Å into the amorphous Al₂O₃ from interface 1, monolayer MoS₂ under amorphous Al₂O₃", "stack": "amorphous Al₂O₃ on monolayer MoS₂", "series": ["the passivants of one O vacancy (at O134, a vacancy of O) in a stack of amorphous Al₂O₃ on monolayer MoS₂, by the passivant"], "model": "The clean cell has 210 atoms and is 12.7 × 11.0 Å in the plane. It repeats 6 Å of monolayer MoS₂ and 13 Å of amorphous Al₂O₃, with no vacuum. The periodic stack alternates unstrained monolayer MoS₂ with amorphous Al₂O₃, whose outermost O atoms are 11 Å apart, across van der Waals gaps. The oxide's faces have 2.9 hydroxyl groups per nm². The oxide was melted and quenched alone, between flat walls, on the learned potential NEP89, and then annealed on the learned potential PET-MAD, while a restraint kept the film from polarising along the normal. This one was chosen from 8 that r²SCAN+rVV10 relaxed, by their energies, gaps, built-in fields and odd coordinations. r²SCAN+rVV10 aged it by keeping whichever of 168 local disturbances lowered it, and relaxed its atoms and its period. It is one model of many possible local structures. The disorder of so small a cell leaves a built-in field of about 0.4 V/nm in the film, in HSE06, which shifts its levels with depth.", "method": "Plane-wave PAW DFT in our DFT code, with waves that fade out about a cutoff of 510 eV and end at 561, the one k-point (¼, ¼, ¼) and 0.01 eV of Gaussian smearing. The meta-GGA r²SCAN and the screened hybrid HSE06 each relaxed all the atoms, at a fixed lattice. In this stack r²SCAN has rVV10 and HSE06 has D3(BJ), and the others have no dispersion. In the model that corrects for periodic images, the sheet has its bulk crystal's permittivities over one layer's spacing, and a further 0.6 Å of vacuum, with smoothed edges, parts it from the insulator on each side. That width was fitted to the far atoms' potentials in 58 charged states of such stacks with glasses, and in five with h-BN. The learned potential PET-MAD, which knows no charge, relaxed 54 starts of the bare defect and 82 with the passivant, and proposed their forms. Rough neutral single points, and then the relaxed states' orbitals, suggested which charges could be stable with the Fermi level between about -0.6 and 3.7 eV on HSE06's scale below. No charge past ±4 was tried, nor past ±2 in a cell that differs from the clean one only by an O atom or an added H. This case is an exception, as its search went on to +6. r²SCAN relaxed the likeliest forms, and any that were built by rule, with the charge +2, +1 or 0 when bare and +6, +5, +4, +3, +2, +1 or 0 with the passivant. In each charge that the bare defect or the passivated one held, it also relaxed any new form among the lowest two that another learned potential found from those forms and 32 or more distortions. For the bare and the passivated defect that search had two rounds, whose starts and forms are counted together, repeats included. The second had more and other distortions, and handed up to twice as many forms to r²SCAN. There were also starts with the guest bonded to nearby O atoms, as nitrite, sulfite or selenite, and with any H of its own as a proton beside it. In the end each charge's Gaussian was moved across the layers from the defect's centre, by its fitted dipole over that charge and by 4 Å at most. The dipole was fitted again there, and that correction is the one used unless it gave a lower energy. The forms were then ranked again. HSE06 relaxed the lowest of them, and further starts. Each charge's lowest state was then solved again with a free spin and a search for lower electronic states. A charge counts only if it stays at the defect, and its periodic images are removed by this study's own solution of Komsa and Pasquarello's model for layered dielectrics. The single points are only of the charges that HSE06 holds. So small a cell can't show a shallow level. A layer's band edges are calculated apart, in the same functional on a k-mesh, and lined up by the potential at its inner atoms. They are the bulk material's, and lack a thin layer's confinement, though a monolayer's are those of the lone sheet. A crystal's have r²SCAN's shift from spin–orbit coupling, which nothing else has, and a glass's lie in the tails of its bands. No energy has vibrations or temperature.", "known_errors": "Against 10 measured activation energies of H₂'s reaction with dangling bonds and of the H's loss, with zero-point terms, HSE06 was 0.35 eV off on average (16% of their size). That missed our marks, but beat predicting no change between like cases. The others' mean misses were: HISS 0.36 eV (17%), r²SCAN 0.39 eV (18%). At the Si and Ge of a channel, its barriers counted from H₂ in the gas were on average 0.33 eV too low (21%), and its energies to free an H atom 0.48 eV too high (18%). Some of the measured barriers count from H₂ dissolved in the oxide, which could move that first error by 0.1 eV (6%) either way. Those are all in Si, SiGe, SiC or SiO₂, and no other material's, passivant's or step's energy was checked. r²SCAN's anharmonic X–H stretches were on average 2.6% from 12 measured ones, some of them on free surfaces. That failed our check, as it did no better between like cases than predicting no change. Against 10 measured levels of dangling bonds at Si and SiC under SiO₂, HSE06 was 0.58 eV off on average (28% of the gap). That failed our check, as it did no better between like cases than predicting no change. On Si its +1/0 levels were on average 0.31 eV too low (28%), and its 0/−1 levels 0.13 eV too high (12%). On SiC those of a C adatom over a second-layer C, which may not be the measured centre, were 2.01 eV too high (62%). Against 46 measured levels of main-group defects in bulk crystals, placed in the middle of such stacks' channels, HSE06 gave a value for 43, and was 0.13 eV off on average (7% of the gap). That missed our marks, but beat predicting no change between like cases. Against 24 measured levels of transition metals placed likewise, HSE06 was 0.18 eV off on average (13% of the gap). That passed our check. Against 9 measured levels in insulators, which are less surely assigned, HSE06 gave a value for 7, and was 0.54 eV off on average (8% of the insulator's calculated gap), mostly too low. That missed our marks, but beat predicting no change between like cases. Against 36 measured valence offsets at insulators, HSE06 was 0.73 eV off on average (36% of their size), mostly too low. That missed our marks, but beat predicting no change between like cases. HSE06's isotropic hyperfine couplings were a median of 22% from 9 measured ones. That missed our marks, but beat predicting no change between like cases. This stack's HSE06 barrier for holes from MoS₂ into amorphous Al₂O₃, as a mean over its interfaces, is 2.48 eV (75%) under one laboratory's measurement, which was probably on sapphire. A 4×4 k-mesh moved r²SCAN's formation energies of seven defects by up to 0.03 eV (about 1%) in a stack on Si that is 12 Å wide, and a Si vacancy's by 0.18 eV (about 5%) in one of 11 Å. The search for forms had one round unless the method says two, and it can miss a lower one, above all in a glass. After one round, a harder search put some charge over 0.1 eV lower in r²SCAN in 18 of 70 random defects, by 0.55 eV on average (19% of those formation energies) and up to 1.3. After two, a third round did so in 8 of 50 others, by 0.47 eV on average (23% of those formation energies) and up to 1.0. A state with fewer than two unpaired electrons had our DFT code's light search for lower electronic states, and its standard one lowered none of 180 such states. In 139 defects, VASP's r²SCAN levels on the same structures differed by 0.02 eV on average (0.8% of the first layer's HSE06 gap). In 73 cases drawn at random, a wider search from another seed found a passivated form over 0.1 eV lower in r²SCAN for 21, by up to 3.44 eV (74% of its binding energy). In 69 cases, VASP's r²SCAN binding energy on the same structures differed by 0.03 eV on average (0.5%).", "notes": ["In HSE06's charge +6 the group has come apart, as H212 has left it.", "In HSE06's charge +6 the passivant has left the vacancy's neighbours, and bonds only to O115 and O154. That charge's energies and levels are those of the open vacancy with the passivant beside it.", "In HSE06's charge +5 the group has come apart, as H212 has left it.", "In HSE06's charge +5 the passivant has left the vacancy's neighbours, and bonds only to O115 and O154. That charge's energies and levels are those of the open vacancy with the passivant beside it.", "In HSE06's charge +4 the group has come apart, as H212 has left it.", "Bare: In HSE06's charge +2 the stack has rebonded well beyond the defect, and an atom over 5 Å away has moved by over 1 Å. Its energy and levels include that rearrangement.", "Bare: In HSE06's charge +2 the whole sheet has slid along the film, as only so small a cell allows. That is in its energy.", "Bare: No vacancy was annealed. An ionic glass can close up around an ionised one, so charge +2 may reach lower forms, which would raise its levels. In two bulk cells of amorphous IGZO, anneals gained 0.5 to 0.9 eV, though much of that may have been the glass's own ageing.", "Bare: The defect may have further levels in its own layer's wider gap, since a charge whose orbital lies in the bands of monolayer MoS₂ can't be kept on it here.", "Bare: At a level outside the gap of monolayer MoS₂, one of the two charges would in time give its carrier to those bands. It stays at the defect here, since this thin cell's gap is wider or its own atoms hold it.", "With the passivant: In HSE06's charge +6, +5 and +4 the stack has rebonded well beyond the defect, and an atom over 5 Å away has moved by over 1 Å. Its energy and levels include that rearrangement.", "With the passivant: In HSE06's charge +6, +5 and +4 one of the stack's own H atoms has left its bond (O191–H204), which makes another defect. Its energy and levels include that reaction.", "With the passivant: In HSE06 the far atoms' potential fits the model of charge +6, +5 and +4 poorly, so its correction is less sure.", "With the passivant: The defect may have further levels in its own layer's wider gap, since a charge whose orbital lies in the bands of monolayer MoS₂ can't be kept on it here.", "With the passivant: A level within about 1 eV of an edge of amorphous Al₂O₃ may be that of a carrier which the glass traps by itself, beside the defect.", "Bare: In a separate study, in a cell of twice the area, charge +1 didn't stay at the defect or gave no result, so it may be bound only by the small cell.", "Bare: In HSE06's charge +2 the atoms that have moved or rebonded reach nearly or right across the cell, so that form may need its own periodic images. "], "conventions": "Edges, levels and orbitals count from each functional's own valence edge of monolayer MoS₂, where that layer comes nearest to the bare defect. A built-in field makes that edge vary with depth, which moves any energy that changes the charge. A binding energy is what it takes to remove the passivant, and a reaction energy is negative where passivation gives energy off. An energy at an edge or at mid-gap has the Fermi level there in monolayer MoS₂, and each defect in its lowest held charge. Atoms keep their numbers in the clean stack, added ones follow those, and z runs across the layers. Each near atom is at its periodic image nearest the defect, so a bond may cross the cell's edge. An IAO charge is an atom's charge in our DFT code's intrinsic atomic orbitals.", "band_edges_eV": {"HSE06": {"monolayer MoS₂": {"valence": 0.0, "conduction": 2.12}, "amorphous Al₂O₃": {"valence": -0.61, "conduction": 4.83}}, "HISS": {"monolayer MoS₂": {"valence": 0.0, "conduction": 2.14}, "amorphous Al₂O₃": {"valence": -1.13, "conduction": 5.38}}, "TASK": {"monolayer MoS₂": {"valence": 0.0, "conduction": 1.76}, "amorphous Al₂O₃": {"valence": -0.1, "conduction": 6.02}}, "r²SCAN": {"monolayer MoS₂": {"valence": 0.0, "conduction": 1.73}, "amorphous Al₂O₃": {"valence": -0.09, "conduction": 4.21}}}, "binding_energy_eV": {"against a free NH radical": {"with both in charge +1": {"HSE06": 5.15, "HISS": 4.98, "r²SCAN": 5.18}, "with both in charge 0": {"HSE06": 7.21, "HISS": 7.08, "r²SCAN": 7.2}, "at the valence edge": {"HSE06": 3.16, "HISS": 3.1, "r²SCAN": 2.13}, "at mid-gap": {"HSE06": 3.67, "HISS": 3.04, "r²SCAN": 3.86}, "at the conduction edge": {"HSE06": 5.79, "HISS": 5.18, "r²SCAN": 5.59}}}, "reaction_energy_at_mid-gap_eV": {"exchanging atoms with N₂ molecules and H₂ molecules": {"HSE06": -0.2, "HISS": 0.27, "r²SCAN": -0.4}, "from NH₃, giving off H₂": {"HSE06": 0.92, "HISS": 1.5, "r²SCAN": 0.6}}, "effect on the gap of monolayer MoS₂": {"bare, it has the charge +2 across the gap, as a fixed charge or an ionised donor; with the passivant, it has a deep level in the gap, but in charge +6 and +5 the passivant has left the vacancy, though the search didn't reach charge +8, which may be lower": ["HSE06", "HISS"], "bare, it has the charge +2 across the gap, as a fixed charge or an ionised donor; with the passivant, it is neutral across the gap, though the search didn't reach charge +8, which may be lower": ["TASK", "r²SCAN"]}, "lowest_held_charges_as_the_Fermi_level_rises_through_that_gap": {"bare": {"HSE06": ["+2"], "HISS": ["+2"], "TASK": ["+2"], "r²SCAN": ["+2"]}, "passivated": {"HSE06": ["+6", "+5", "0"], "HISS": ["+6", "+5", "0"], "TASK": ["0"], "r²SCAN": ["0"]}}, "charge_transition_levels_eV": {"bare": {"+2/+1, which are never the lowest together in HSE06": {"HSE06": 3.46, "HISS": 3.73, "TASK": 4.23, "r²SCAN": 3.17}, "+2/0": {"HSE06": 2.83, "HISS": 3.09, "TASK": 3.13, "r²SCAN": 2.54}, "+1/0, which are never the lowest together in HSE06": {"HSE06": 2.21, "HISS": 2.46, "TASK": 2.03, "r²SCAN": 1.91}}, "passivated": {"+6/+5": {"HISS": 0.0}, "+5/+4, which are never the lowest together in HSE06": {"HSE06": 1.19, "HISS": 1.39, "TASK": 1.01, "r²SCAN": 0.84}, "+5/0": {"HSE06": 0.32, "HISS": 0.44, "TASK": -0.01, "r²SCAN": -0.05}, "+4/+1, which are never the lowest together in HSE06": {"HSE06": 0.08, "HISS": 0.15, "TASK": -0.29, "r²SCAN": -0.32}, "+1/0, which are never the lowest together in HSE06": {"HSE06": 0.14, "HISS": 0.36, "TASK": -0.15, "r²SCAN": -0.12}}}, "agreement_of_the_functionals": {"spread_of_the_binding_energy_at_mid-gap": "0.82 eV, or 22% of HSE06's binding energy", "all_give_the_reaction_with_the_elements_one_sign": false}, "bare_at_mid-gap_in_HSE06": [{"charge": "+2", "net_spin_moment_mu_B": 0, "atoms": [{"atom": "Al82", "bonds_angstrom": {"O136": 1.697, "O154": 1.739, "O137": 1.815, "O124": 1.823}, "bond_angles_degrees": [93.6, 97.8, 98.9, 111.6, 118.7, 125.4], "iao_charge": 1.35, "iao_charge_in_the_clean_stack": 1.33}, {"atom": "Al90", "bonds_angstrom": {"O152": 1.706, "O115": 1.745, "O146": 1.827, "O144": 1.96}, "bond_angles_degrees": [92.1, 99.8, 103.9, 112.3, 118.1, 126.2], "iao_charge": 1.38, "iao_charge_in_the_clean_stack": 1.35}, {"atom": "Al88", "bonds_angstrom": {"O140": 1.756, "O127": 1.781, "O167": 1.822, "O124": 1.823}, "bond_angles_degrees": [85.1, 96.6, 103.4, 104.5, 123.6, 147.0], "iao_charge": 1.39, "iao_charge_in_the_clean_stack": 1.33}, {"atom": "Al50", "bonds_angstrom": {"O172": 1.75, "O186": 1.755, "O196": 1.806, "O155": 1.819}, "bond_angles_degrees": [87.7, 100.3, 102.9, 105.6, 116.5, 133.3], "iao_charge": 1.35, "iao_charge_in_the_clean_stack": 1.32}, {"atom": "O120", "bonds_angstrom": {"Al73": 1.744, "Al83": 1.756, "Al80": 2.284}, "bond_angles_degrees": [106.8, 113.0, 125.3], "iao_charge": -0.88, "iao_charge_in_the_clean_stack": -0.86}, {"atom": "Al73", "bonds_angstrom": {"O139": 1.74, "O120": 1.744, "O111": 1.794, "O177": 1.798}, "bond_angles_degrees": [92.3, 99.3, 102.5, 107.8, 119.0, 132.8], "iao_charge": 1.32, "iao_charge_in_the_clean_stack": 1.29}, {"atom": "O144", "bonds_angstrom": {"Al70": 1.831, "Al83": 1.845, "Al90": 1.96}, "bond_angles_degrees": [104.6, 118.5, 136.7], "iao_charge": -0.88, "iao_charge_in_the_clean_stack": -0.91}, {"atom": "O190", "bonds_angstrom": {"Al103": 1.781, "Al97": 1.807, "Al80": 1.914}, "bond_angles_degrees": [93.1, 120.6, 143.6], "iao_charge": -0.9, "iao_charge_in_the_clean_stack": -0.88}], "distances_across_the_defect_angstrom": {"Al82–Al88": 3.23, "Al90–Al88": 4.6, "Al82–Al90": 4.98}, "new_bonds_angstrom": {"Al49–O129": 2.12, "Al58–O141": 2.05, "Al82–O137": 1.81, "Al90–O144": 1.96, "Al99–O135": 1.95}, "broken_bonds_angstrom": {"Al50–O120": 2.59, "Al73–O144": 3.42, "Al73–O190": 2.57, "Al108–O135": 2.5}, "largest_move_of_a_host_atom_angstrom": {"within 5 Å": 1.69, "beyond": 1.7}, "included_correction_for_periodic_images_eV": 0.44}], "passivated_in_HSE06": [{"charge": "+6", "net_spin_moment_mu_B": 0, "atoms": [{"atom": "N211", "bonds_angstrom": {"O115": 1.238, "O154": 1.25}, "bond_angles_degrees": [109.4], "iao_charge": 0.36}, {"atom": "H212", "bonds_angstrom": {"O136": 0.974}, "iao_charge": 0.38}, {"atom": "Al50", "bonds_angstrom": {"O172": 1.758, "O186": 1.758, "O155": 1.821, "O196": 1.861}, "bond_angles_degrees": [87.4, 99.7, 101.8, 109.9, 114.8, 131.8], "iao_charge": 1.36, "iao_charge_in_the_clean_stack": 1.32}, {"atom": "O120", "bonds_angstrom": {"Al83": 1.712, "Al73": 1.731}, "bond_angles_degrees": [118.9], "iao_charge": -0.88, "iao_charge_in_the_clean_stack": -0.86}, {"atom": "Al59", "bonds_angstrom": {"O117": 1.732, "O185": 1.736, "O195": 1.737, "O118": 1.855}, "bond_angles_degrees": [87.7, 106.8, 110.7, 111.2, 115.7, 122.9], "iao_charge": 1.37, "iao_charge_in_the_clean_stack": 1.34}, {"atom": "O115", "bonds_angstrom": {"N211": 1.238, "Al60": 2.097, "Al90": 2.245}, "bond_angles_degrees": [103.8, 121.9, 134.3], "iao_charge": -0.28, "iao_charge_in_the_clean_stack": -0.92}, {"atom": "Al60", "bonds_angstrom": {"O140": 1.795, "O148": 1.796, "O195": 1.803, "O147": 1.909, "O115": 2.097}, "iao_charge": 1.3, "iao_charge_in_the_clean_stack": 1.33}, {"atom": "O154", "bonds_angstrom": {"N211": 1.25, "Al82": 1.98}, "bond_angles_degrees": [121.2], "iao_charge": -0.32, "iao_charge_in_the_clean_stack": -0.91}], "new_bonds_angstrom": {"Al49–O129": 1.87, "Al58–O141": 1.9, "Al60–O147": 1.91, "Al75–O112": 2.27, "Al75–O133": 1.76, "Al82–O137": 1.75, "Al82–O191": 1.92, "Al90–O117": 1.9, "Al90–O144": 1.89, "Al94–O171": 2.08, "Al99–O135": 1.8, "O115–N211": 1.24, "O121–H204": 0.98, "O136–H212": 0.97, "O154–N211": 1.25}, "broken_bonds_angstrom": {"Al50–O120": 2.58, "Al59–O115": 2.71, "Al60–O154": 2.32, "Al68–O133": 2.76, "Al68–O145": 3.06, "Al73–O144": 3.56, "Al73–O190": 2.99, "Al75–O117": 3.44, "Al78–O145": 3.07, "Al80–O120": 2.64, "Al87–O129": 3.04, "Al99–O154": 3.05, "Al100–O112": 2.71, "Al102–O137": 3.04, "Al105–O137": 2.51, "Al108–O135": 2.95, "O191–H204": 3.22}, "largest_move_of_a_host_atom_angstrom": {"within 5 Å": 1.64, "beyond": 1.44}, "localised_orbitals": [{"eV": 0.81, "spin": "both", "filling": 0.0, "share_on_the_near_atoms": 0.96, "largest_shares": {"N211": 0.51, "O115": 0.22, "O154": 0.2}}], "included_correction_for_periodic_images_eV": 3.55}, {"charge": "+5", "net_spin_moment_mu_B": 1, "atoms": [{"atom": "N211", "bonds_angstrom": {"O115": 1.351, "O154": 1.361}, "bond_angles_degrees": [102.8], "iao_charge": 0.09}, {"atom": "H212", "bonds_angstrom": {"O136": 0.973}, "iao_charge": 0.37}, {"atom": "Al50", "bonds_angstrom": {"O172": 1.759, "O186": 1.771, "O155": 1.84, "O196": 1.859}, "bond_angles_degrees": [85.8, 99.9, 100.8, 107.7, 118.4, 131.1], "iao_charge": 1.36, "iao_charge_in_the_clean_stack": 1.32}, {"atom": "O120", "bonds_angstrom": {"Al83": 1.726, "Al73": 1.733}, "bond_angles_degrees": [116.7], "iao_charge": -0.88, "iao_charge_in_the_clean_stack": -0.86}, {"atom": "Al59", "bonds_angstrom": {"O117": 1.731, "O195": 1.735, "O185": 1.763, "O118": 1.856}, "bond_angles_degrees": [87.5, 104.3, 109.0, 112.6, 118.9, 122.8], "iao_charge": 1.36, "iao_charge_in_the_clean_stack": 1.34}, {"atom": "O115", "bonds_angstrom": {"N211": 1.351, "Al60": 1.985, "Al90": 1.985}, "bond_angles_degrees": [97.1, 118.5, 143.2], "iao_charge": -0.46, "iao_charge_in_the_clean_stack": -0.92}, {"atom": "Al73", "bonds_angstrom": {"O139": 1.732, "O120": 1.733, "O111": 1.776, "O177": 1.805}, "bond_angles_degrees": [93.8, 103.3, 106.3, 112.9, 114.7, 124.8], "iao_charge": 1.34, "iao_charge_in_the_clean_stack": 1.29}, {"atom": "O144", "bonds_angstrom": {"Al70": 1.749, "Al83": 1.798, "Al90": 1.992}, "bond_angles_degrees": [89.6, 117.4, 137.7], "iao_charge": -0.89, "iao_charge_in_the_clean_stack": -0.91}], "new_bonds_angstrom": {"Al49–O129": 1.86, "Al58–O141": 1.92, "Al60–O147": 2.1, "Al75–O112": 2.14, "Al75–O133": 1.82, "Al82–O137": 1.75, "Al82–O191": 2.07, "Al90–O117": 1.92, "Al90–O144": 1.99, "Al94–O171": 2.19, "Al99–O135": 1.8, "O115–N211": 1.35, "O121–H204": 0.98, "O136–H212": 0.97, "O154–N211": 1.36}, "broken_bonds_angstrom": {"Al50–O120": 2.48, "Al59–O115": 2.48, "Al73–O144": 3.55, "Al73–O190": 2.96, "Al75–O117": 3.44, "Al78–O145": 2.75, "Al80–O120": 2.6, "Al87–O129": 3.08, "Al99–O154": 2.92, "Al100–O112": 2.78, "Al102–O137": 3.03, "Al105–O137": 2.42, "Al108–O135": 3.02, "O191–H204": 3.28}, "largest_move_of_a_host_atom_angstrom": {"within 5 Å": 1.56, "beyond": 1.44}, "hirshfeld_spins": {"N211": 0.63, "O154": 0.15, "O115": 0.15}, "hyperfine_couplings_MHz": [{"atom": "N211", "isotope": "N-14", "isotropic": 40.8, "principal_values": [-3.5, -0.8, 126.6]}, {"atom": "O154", "isotope": "O-17", "isotropic": -17.1, "principal_values": [-71.8, 9.3, 11.3]}, {"atom": "O115", "isotope": "O-17", "isotropic": -16.0, "principal_values": [-68.4, 9.3, 11.2]}, {"atom": "Al82", "isotope": "Al-27", "isotropic": 1.6, "principal_values": [0.4, 0.9, 3.4]}], "localised_orbitals": [{"eV": -1.12, "spin": "up", "filling": 1.0, "share_on_the_near_atoms": 0.86, "largest_shares": {"N211": 0.45, "O115": 0.19, "O154": 0.18}}], "included_correction_for_periodic_images_eV": 2.39}, {"charge": "+4", "net_spin_moment_mu_B": 0, "atoms": [{"atom": "N211", "bonds_angstrom": {"O115": 1.429, "O154": 1.496, "Al88": 2.118}, "bond_angles_degrees": [95.4, 97.8, 106.1], "iao_charge": -0.22}, {"atom": "H212", "bonds_angstrom": {"O136": 0.976}, "iao_charge": 0.37}, {"atom": "Al50", "bonds_angstrom": {"O172": 1.761, "O186": 1.766, "O155": 1.831, "O196": 1.853}, "bond_angles_degrees": [86.2, 99.7, 100.5, 107.6, 117.5, 132.1], "iao_charge": 1.36, "iao_charge_in_the_clean_stack": 1.32}, {"atom": "O120", "bonds_angstrom": {"Al83": 1.729, "Al73": 1.73}, "bond_angles_degrees": [115.8], "iao_charge": -0.88, "iao_charge_in_the_clean_stack": -0.86}, {"atom": "Al59", "bonds_angstrom": {"O117": 1.726, "O195": 1.728, "O185": 1.756, "O118": 1.85}, "bond_angles_degrees": [87.7, 106.9, 109.2, 110.0, 119.8, 122.6], "iao_charge": 1.37, "iao_charge_in_the_clean_stack": 1.34}, {"atom": "O115", "bonds_angstrom": {"N211": 1.429, "Al90": 1.895, "Al60": 1.916}, "bond_angles_degrees": [92.0, 117.9, 146.4], "iao_charge": -0.53, "iao_charge_in_the_clean_stack": -0.92}, {"atom": "Al73", "bonds_angstrom": {"O120": 1.73, "O139": 1.738, "O111": 1.773, "O177": 1.795}, "bond_angles_degrees": [94.4, 100.9, 104.9, 111.5, 116.9, 126.8], "iao_charge": 1.34, "iao_charge_in_the_clean_stack": 1.29}, {"atom": "O144", "bonds_angstrom": {"Al70": 1.759, "Al83": 1.794, "Al90": 2.009}, "bond_angles_degrees": [88.8, 116.8, 140.8], "iao_charge": -0.89, "iao_charge_in_the_clean_stack": -0.91}], "new_bonds_angstrom": {"Al49–O129": 1.86, "Al58–O141": 1.97, "Al60–O147": 2.17, "Al75–O112": 2.17, "Al75–O133": 1.82, "Al82–O137": 1.74, "Al88–N211": 2.12, "Al90–O117": 1.93, "Al90–O144": 2.01, "Al99–O135": 1.8, "O115–N211": 1.43, "O121–H204": 0.97, "O136–H212": 0.98, "O154–N211": 1.5}, "broken_bonds_angstrom": {"Al50–O120": 2.49, "Al59–O115": 2.93, "Al73–O144": 3.54, "Al73–O190": 2.86, "Al75–O117": 3.43, "Al78–O145": 2.6, "Al87–O129": 3.15, "Al99–O154": 3.08, "Al100–O112": 2.74, "Al102–O137": 2.93, "Al105–O137": 2.58, "Al108–O135": 3.0, "O191–H204": 2.77}, "largest_move_of_a_host_atom_angstrom": {"within 5 Å": 1.9, "beyond": 1.29}, "localised_orbitals": [{"eV": -0.56, "spin": "both", "filling": 1.0, "share_on_the_near_atoms": 0.93, "largest_shares": {"N211": 0.5, "O115": 0.15, "O154": 0.13}}], "included_correction_for_periodic_images_eV": 1.45}, {"charge": "+1", "net_spin_moment_mu_B": 1, "atoms": [{"atom": "N211", "bonds_angstrom": {"H212": 1.02, "Al90": 1.911, "Al82": 1.968}, "bond_angles_degrees": [110.0, 115.0, 134.4], "iao_charge": -0.62}, {"atom": "H212", "bonds_angstrom": {"N211": 1.02}, "iao_charge": 0.29}], "new_bonds_angstrom": {"Al82–O137": 2.19, "Al82–N211": 1.97, "Al90–N211": 1.91, "Al99–O135": 2.03, "N211–H212": 1.02}, "largest_move_of_a_host_atom_angstrom": {"within 5 Å": 0.42, "beyond": 0.49}, "hirshfeld_spins": {"N211": 0.78}, "hyperfine_couplings_MHz": [{"atom": "H212", "isotope": "H-1", "isotropic": -57.5, "principal_values": [-108.8, -62.9, -0.8]}, {"atom": "N211", "isotope": "N-14", "isotropic": 25.8, "principal_values": [-15.7, -15.5, 108.7]}, {"atom": "Al90", "isotope": "Al-27", "isotropic": -31.5, "principal_values": [-32.3, -31.6, -30.6]}, {"atom": "Al82", "isotope": "Al-27", "isotropic": -23.5, "principal_values": [-24.5, -24.1, -21.8]}], "localised_orbitals": [{"eV": 1.55, "spin": "down", "filling": 0.0, "share_on_the_near_atoms": 0.96, "largest_shares": {"N211": 0.66, "H212": 0.1}}], "included_correction_for_periodic_images_eV": 0.12}, {"charge": "0", "net_spin_moment_mu_B": 0, "atoms": [{"atom": "N211", "bonds_angstrom": {"H212": 1.015, "Al82": 1.859, "Al90": 1.87, "Al88": 2.047}, "bond_angles_degrees": [87.7, 106.5, 108.3, 111.5, 115.3, 125.2], "iao_charge": -1.03}, {"atom": "H212", "bonds_angstrom": {"N211": 1.015}, "iao_charge": 0.27}], "new_bonds_angstrom": {"Al82–N211": 1.86, "Al88–N211": 2.05, "Al90–N211": 1.87, "N211–H212": 1.01}, "largest_move_of_a_host_atom_angstrom": {"within 5 Å": 0.19, "beyond": 0.18}, "included_correction_for_periodic_images_eV": 0.0, "near_atoms_angstrom": {"N211": [-0.02, -0.05, 0.5], "H212": [0.02, 0.05, -0.5], "Al90": [-1.47, 0.96, 1.13], "Al82": [0.38, -1.79, 1.03], "Al88": [1.81, 0.5, 1.23], "O124": [2.14, -1.31, 1.02], "O152": [-1.13, 2.56, 0.61], "S13": [1.43, 0.6, -2.5], "O127": [1.8, 2.27, 0.81], "S43": [-1.75, 0.59, -2.49], "O136": [-0.22, -3.17, 0.23], "O140": [1.26, 0.67, 2.93], "S4": [-0.18, -2.12, -2.48], "O115": [-1.55, 0.58, 2.82], "O146": [-3.21, 0.35, 0.66], "O154": [-0.08, -1.81, 2.76], "Al63": [0.35, 3.23, 1.16], "H205": [-3.42, 0.5, -0.26], "Al60": [-0.13, -0.25, 3.67]}}], "hydrogen's_vibrations_in_r²SCAN": {"charge": "0", "stretches_with_only_that_bond's_atoms_moving_per_cm": [{"bond": "N211–H212", "length_angstrom": 1.017, "with_H": {"harmonic": 3482, "anharmonic_fundamental": 3333}, "with_D": {"harmonic": 2545, "anharmonic_fundamental": 2465}}]}, "higher_forms_with_the_passivant": {"charge +6": {"r²SCAN": [{"eV_higher": 0.59, "net_spin_moment_mu_B": 0, "new_bonds_angstrom": {"S13–N211": 1.77, "Al49–O129": 1.94, "Al58–O141": 2.0, "Al64–O137": 1.76, "Al66–O116": 2.29, "Al67–O173": 2.13, "Al82–O137": 1.73, "Al90–O144": 1.85, "Al99–O135": 1.9, "Al108–O198": 1.85, "O121–H204": 1.03, "O136–N211": 1.26, "O152–H212": 0.98}, "broken_bonds_angstrom": {"Al50–O120": 2.79, "Al64–O136": 3.68, "Al67–O198": 2.78, "Al73–O144": 3.48, "Al73–O190": 2.73, "Al87–O129": 2.79, "Al99–O137": 3.07, "Al100–O112": 2.98, "Al101–O198": 2.52, "Al102–O137": 3.0, "Al107–O128": 3.09, "Al108–O135": 3.09, "Al108–O137": 3.71, "O191–H204": 1.55}}, {"eV_higher": 1.06, "net_spin_moment_mu_B": 0, "new_bonds_angstrom": {"Al49–O129": 1.9, "Al58–O141": 2.01, "Al60–O147": 1.88, "Al75–O133": 1.99, "Al82–O137": 1.72, "Al82–O191": 1.82, "Al90–O144": 1.91, "Al99–O135": 1.81, "O121–H204": 0.97, "O136–H212": 0.98, "O154–N211": 1.13}, "broken_bonds_angstrom": {"Al50–O120": 2.71, "Al60–O154": 3.84, "Al73–O144": 3.47, "Al73–O190": 2.8, "Al82–O154": 3.26, "Al87–O129": 2.92, "Al99–O154": 5.28, "Al100–O112": 2.77, "Al102–O137": 3.02, "Al105–O137": 2.87, "Al107–O128": 2.51, "Al108–O135": 2.72, "O191–H204": 3.26}}, {"eV_higher": 1.37, "net_spin_moment_mu_B": 0, "new_bonds_angstrom": {"S4–Al82": 2.4, "Al58–O141": 2.0, "Al60–O147": 1.93, "Al64–O137": 1.66, "Al67–O173": 2.15, "Al75–O133": 1.97, "Al82–O137": 1.68, "Al82–O191": 1.88, "Al90–N211": 2.0, "Al99–O135": 1.78, "Al108–O198": 1.88, "O121–H204": 0.98, "O136–N211": 1.25, "O152–H212": 0.98, "O154–N211": 1.24}, "broken_bonds_angstrom": {"Al56–O153": 2.47, "Al61–O184": 2.69, "Al64–O136": 4.11, "Al67–O198": 2.7, "Al73–O190": 2.84, "Al80–O126": 2.96, "Al82–O154": 2.88, "Al99–O137": 3.63, "Al99–O154": 3.23, "Al100–O112": 2.96, "Al101–O198": 2.3, "Al102–O137": 3.95, "Al105–O137": 3.28, "Al107–O128": 2.97, "Al108–O135": 3.0, "Al108–O137": 4.73, "O191–H204": 3.46}}]}, "charge +1": {"r²SCAN": [{"eV_higher": 0.04, "net_spin_moment_mu_B": 1, "new_bonds_angstrom": {"Al82–N211": 1.91, "Al90–N211": 1.9, "N211–H212": 1.02}}, {"eV_higher": 0.11, "net_spin_moment_mu_B": 1, "new_bonds_angstrom": {"Al49–O129": 2.14, "Al82–O137": 1.85, "Al88–N211": 2.03, "Al90–N211": 1.91, "Al99–O135": 1.97, "N211–H212": 1.02}, "broken_bonds_angstrom": {"Al108–O135": 2.52}}, {"eV_higher": 0.33, "net_spin_moment_mu_B": 1, "new_bonds_angstrom": {"Al49–O129": 2.1, "Al82–O137": 2.18, "Al82–N211": 1.91, "Al88–N211": 2.01, "Al90–N211": 1.88, "Al99–O135": 2.07, "O136–H212": 0.97}, "broken_bonds_angstrom": {"Al102–O137": 2.61}}]}}, "charges_tried_and_not_held_with_the_passivant": {"HSE06": {"+2": "a hole lay in the stack's own filled states, wholly or in part"}, "r²SCAN": {"+3": "a hole lay in the stack's own filled states, wholly or in part", "+2": "a hole lay in the stack's own filled states, wholly or in part"}}, "run_times": ["r²SCAN relaxation in our DFT code, 19 runs (209 to 210 atoms): 71 to 868 s each on 16 vCPUs (AMD EPYC, AMD EPYC 9755, AMD EPYC 9R45, Intel Xeon, Intel Xeon 6975P-C).", "search of the defect's forms with the learned potential PET-MAD, 4 runs (209 to 211 atoms): 164 to 476 s each on 16 vCPUs (AMD EPYC, Intel Xeon).", "r²SCAN single point with a search for lower states in our DFT code, 4 runs (209 to 210 atoms): 210 to 346 s each on 16 vCPUs (AMD EPYC, Intel Xeon, Intel Xeon 6975P-C).", "r²SCAN rough single points on the proposed forms in our DFT code, 9 runs (209 to 211 atoms): 66 to 149 s each on 16 vCPUs (AMD EPYC, AMD EPYC 9755, Intel Xeon, Intel Xeon 6975P-C).", "relaxations with a learned potential, and not DFT, 10 runs (209 to 211 atoms): 7 to 17 s each on one shared H100.", "HSE06 relaxation in our DFT code, 4 runs (209 to 210 atoms): 489 to 911 s each on 16 vCPUs (AMD EPYC, Intel Xeon).", "HSE06 single point with a search for lower states in our DFT code (210 atoms): 40 s on one H200.", "HSE06 single point with a search for lower states in our DFT code, 3 runs (209 atoms): 1,231 to 3,158 s each on 16 vCPUs (AMD EPYC, Intel Xeon).", "r²SCAN relaxation in our DFT code, 33 runs (210 to 211 atoms): 14 to 48 s each on one H100.", "r²SCAN single point with a search for lower states in our DFT code, 6 runs (211 atoms): 13 to 25 s each on one H100.", "HSE06 relaxation in our DFT code, 6 runs (211 atoms): 17 to 38 s each on one H100.", "HSE06 single point with a search for lower states in our DFT code, 5 runs (211 atoms): 33 to 48 s each on one H100.", "HISS single point with a search for lower states in our DFT code, 3 runs (209 atoms): 1,714 to 2,744 s each on 16 vCPUs (AMD EPYC, Intel Xeon).", "HISS single point with a search for lower states in our DFT code (210 atoms): 93 s on one H200.", "TASK single point with a search for lower states in our DFT code, 4 runs (209 to 210 atoms): 248 to 455 s each on 16 vCPUs (AMD EPYC).", "HISS single point with a search for lower states in our DFT code, 5 runs (211 atoms): 52 to 81 s each on one H100.", "TASK single point with a search for lower states in our DFT code, 5 runs (211 atoms): 13 to 25 s each on one H100.", "r²SCAN displacements of hydrogen in our DFT code (211 atoms): 270 s on 16 vCPUs (AMD EPYC 9755)."]}